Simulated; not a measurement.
{"formula": "Tl3Sc3USe8", "space_group": "R-3m", "property": "effective masses", "method": {"name": "r²SCAN+rVV10 without spin–orbit coupling or phonons, as the bare bands' conductivity masses, averaged over each edge's carriers at 300 K", "program": "The DFT code and BoltzTraP2 26.3.1"}, "notes": ["A carrier's mass is the harmonic mean over directions.", "The distance to the next band is the least at one k-point, among the states within 0.1 eV of the edge.", "The masses are averaged over magnetic domains.", "The moments are held in their order, which a real crystal may have lost at 300 K. Another order, even of nearly the same energy, can halve or double a heavy mass.", "Values are capped at 50 mₑ. A heavier mass is only rough, and the interpolation's noise can make it far too light.", "In reality an actinide's 5f bands are much changed by spin–orbit coupling and by correlation, which are left out, so the figures for any edge that is made of them are only a rough guide.", "The remaining notes are on the crystal's structure and ground state.", "A partly filled 5f shell has several states in r²SCAN, and a calculation can end in one that is up to 0.1 eV per atom above the lowest, with another gap and another ranking of the magnetic orders.", "The ground state's moments on uranium are the spins alone, without the orbital moments that spin–orbit coupling brings. The real moments on uranium, and their order, may be quite different, or they may vanish.", "r²SCAN puts the filled 5f levels of uranium too high and the empty ones too low, so the real gap may be much wider than r²SCAN's.", "r²SCAN+rVV10 can choose the wrong magnetic order, or give one to a crystal that really has none."], "caution": "Some of these results are doubtful; see the notes after them.", "values": {"electron_mass_mₑ": 6.9, "electron_masses_by_direction_mₑ": {"in the ab plane": 4.8, "along c": "over 50"}, "electron_density_of_states_mass_mₑ": 6.6, "effective_density_of_conduction_states_at_300_K_per_cm3": 4.3e+20, "distance_to_the_next_conduction_band_of_its_spin_eV": 0.16, "hole_mass_mₑ": 1.2, "hole_masses_by_direction_mₑ": {"in the ab plane": 1.5, "along c": 0.92}, "hole_density_of_states_mass_mₑ": 0.85, "effective_density_of_valence_states_at_300_K_per_cm3": 2e+19, "distance_to_the_next_valence_band_of_its_spin_eV": 0.03}, "structure": {"cell": {"a": 7.925, "c": 22.997}, "sites": [["Tl", "9d", 0.5, 0, 0.5], ["Sc", "9e", 0.5, 0, 0], ["U", "3a", 0, 0, 0], ["Se", "6c", 0, 0, 0.2684], ["Se", "18h", 0.1603, 0.8397, 0.5997]], "relaxed_in": "r²SCAN+rVV10", "starting_structure": "a calculated one from the Alexandria database"}, "ground_state": {"method": "r²SCAN+rVV10", "program": "dft", "energy_above_hull_meV_per_atom": 15, "magnetic_order": "antiferromagnetic", "kind_of_order_is_decided_in_this_method": false}, "notes_on_the_results": {"notes": ["Electrons: 4.79 mₑ in the ab plane and 60 along c, with a harmonic mean of 6.90. Their density-of-states mass, with all bands and valleys, is 6.63 mₑ. At the edge's own wavevector, the next band of its spin lies 0.32 eV higher. Among the states within 0.1 eV of the edge, that vertical distance falls to about 0.16 eV.", "The gap of these bands, 0.69 eV, is well under HSE06's, 1.37, so their edges may be other states than the real ones, or have other shapes.", "The magnetic cell is twice as large as the crystal's primitive cell. That folds the bands, so the next band can be the same one, brought from another wavevector.", "The remaining notes are on the crystal's structure and ground state.", "The magnetic order is undecided, since the states that were compared may fill their orbitals differently.", "A distortion to a lower symmetry strains the crystal by up to 0.3%, which is averaged out in the structure that is given.", "The ground state's band edges weren't searched for again with spin–orbit coupling, so its gap with that may be too wide."], "on_the_method": {"known_error": "We have no test on magnets or on bands as narrow as its electrons', whose masses depend strongly on the functional, and whose real carriers often hop as small polarons."}}, "run_times": {"this_property": ["r²SCAN+rVV10 single point with band energies, 6 runs (30 atoms, 60 k-points, spin-polarised): from 1.8 min (bands at 42 k-points) to 17 min (bands at 320 k-points) on 16 vCPUs, summing to 56 min.", "BoltzTraP2, band interpolation and Boltzmann transport (30 atoms, 12 bands, 658 irreducible k-points): 27 s on 4 vCPUs (Intel Xeon).", "Together these used 15 vCPU-hours."]}}